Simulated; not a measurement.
{"formula": "Y2GeAt2", "space_group": "R-3m", "property": "electric field gradients and quadrupole couplings", "method": {"name": "r²SCAN+rVV10", "program": "dft", "known_error": "In our tests on 74 crystals, 83 quadrupole couplings of various elements lay typically 10% from the measured ones, and within 25% four times in five, though small ones can be far off."}, "notes": ["The gradients are for atoms at rest. Vzz is the tensor's principal value of largest size. A coupling is the size of eQVzz/h, for the isotope's tabulated quadrupole moment Q (Stone, IAEA, INDC(NDS)-0833, 2021).", "Spin–orbit coupling is left out, which can move the gradients at and beside At. In our tests it moved some heavy elements' by next to nothing, and Bi's in Bi₂Se₃ by over half.", "We haven't compared a gradient at At with measurement, so the known error doesn't cover it.", "The remaining notes are on the crystal's structure and ground state.", "Nearly all the compounds of At from which the hull is built are copies of like elements' compounds, so a missing competing phase is likelier than usual.", "Spin–orbit coupling, left out unless a result names it, is strong in At. In our r²SCAN tests it raised four astatides' formation energies by 0.2 eV per At atom, lowered KAtF₄'s by as much, and narrowed the astatides' gaps by up to 0.9 eV.", "With spin–orbit coupling a gap in r²SCAN+rVV10 is usually too narrow, so it needn't be nearer the real one than the gap without."], "caution": "The crystal's structure or ground state is in some doubt; see the notes after the results.", "structure": {"cell": {"a": 4.255, "c": 32.392}, "sites": [["Y", "6c", 0, 0, 0.3807], ["Ge", "3a", 0, 0, 0], ["At", "6c", 0, 0, 0.2207]], "relaxed_in": "r²SCAN+rVV10", "starting_structure": "a guess, made by putting other elements into another crystal's structure, with its cell estimated from like compounds, by learned potentials and a fit to DFT's volumes"}, "values": {"sites": {"Y": {"Vzz_1e21_V_per_m2": 0.22, "asymmetry": 0.0}, "Ge": {"Vzz_1e21_V_per_m2": 0.41, "asymmetry": 0.0, "Vzz_axis": "along c", "isotope": "73Ge", "quadrupole_coupling_size_MHz": 1.93, "highest_NQR_line_MHz": 0.322}, "At": {"Vzz_1e21_V_per_m2": 10.3, "asymmetry": 0.0}}}, "ground_state": {"method": "r²SCAN+rVV10", "program": "dft", "energy_above_hull_meV_per_atom": 0, "magnetic_order": "none"}, "notes_on_the_results": {"notes": ["By Löwdin's projections, Ge's p orbital along the axis of Vzz holds 1.20 electrons, and the two across it 1.17 each on average. These counts move charge from anions to cations, so they compare only between sites with like neighbours, and to about 0.03 electron. In our tests an imbalance of under 0.2 electron followed the gradient poorly.", "The remaining notes are on the crystal's structure and ground state.", "In r²SCAN+rVV10, a gap as narrow as this crystal's is often half the real one, or less.", "Spin–orbit coupling takes the ground state's density of states at the Fermi level from 0.00 to 0.03 per eV per atom."]}, "run_times": {"this_property": ["r²SCAN+rVV10 single point with electric field gradients (5 atoms, 338 k-points): 12 s on 4 vCPUs (AMD EPYC).", "r²SCAN+rVV10 single point (5 atoms, 338 k-points): 21 s on 4 vCPUs (AMD EPYC).", "Together these used 2.2 vCPU-minutes."]}}